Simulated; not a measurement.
{"material": "amorphous SiO₂/largely crystalline HfO₂ with an oxide layer of 75% La and 25% Dy", "family": "dipole layers between amorphous silica and largely crystalline hafnia", "design": {"dopant": "La", "codopant": "Dy", "share": 25}, "added_cations_1e14_per_cm2": {"Dy": 1.81, "La": 5.44}, "method": "Learned potentials made this structure. NEP89 quenched the two films, and PET-MAD relaxed them, and then, with every mass set to 25 u, melted the middle of the stack at 5000 K, held it at 3200 K for 4.5 ps, cooled it to 1400 K in 9 ps and then to 100 K, and relaxed it. r²SCAN in our DFT code at 500 eV (PAW, Γ point, dipole correction) then relaxed it for up to 12 steps, towards 0.12 eV/Å. Atoms tagged 0 stayed where the potentials put them, and those tagged 2 moved as one body. The undoped stacks' and crystalline oxides' values were calculated beforehand in our DFT code, with the same PAW files. A threshold shift is the vacuum step of a blank, which is the same stack with a layer of HfO₂, less this stack's. The learned potential is poor for open 4f shells, so it melted Y in place of Dy, and only the DFT relaxation tells the two apart. There Dy is trivalent, with its 4f electrons held in the core, so their levels are left out of the gap.", "check_against_measurements": "This method missed its check: for six elements, differences between mean shifts were 0.32 V off, where 0.25 was allowed and predicting no change gives 0.44. That supports a large change's direction, and not its size. The other quantities are unchecked. Measured with Dy alone, in other stacks: about −0.25 V from a 1 nm cap, of which an unknown share reached the interface (Van Elshocht et al., Journal of Vacuum Science and Technology B 27, 209, 2009).", "limits": "There is no silicon channel, gate metal or fixed charge, and the layer was put at the interface by hand. The potentials have no explicit long-range electrostatics. PET-MAD's energies favour large dipoles more than r²SCAN's do, so it probably exaggerates differences between layers. The slab's free faces can set its gap. The melt's height is fixed by an assumed volume for each oxide, which the added thickness mostly repeats.", "note": "This is one small glass. Its step scatters from glass to glass by 0.6 to 1.2 V, depending on the layer, so only the mean of many is a prediction. A state's shares are as our DFT code divides it among the atoms, and another division would give other shares.", "caution": "Some of these results are doubtful; see the notes after them.", "zero_of_the_shifts": "The blank only adds HfO₂ to HfO₂, which should shift nothing, yet its vacuum step lies 0.26 ± 0.05 V from that of the stack with no layer, for an unknown cause. So the zero of these shifts is unsure by about that much, and those from the blank were mostly more negative than the measured ones.", "threshold_shift_of_all_cells_V": {"mean": -0.62, "standard_error": 0.06, "cells": 127, "mean_from_the_stack_with_no_layer": -0.359}, "r2SCAN": {"vacuum_step_hafnia_less_silica_eV": -0.361, "slab_gap_eV": 4.053, "highest_filled_state_shares": {"Si": 0.0, "O": 0.94, "Hf": 0.03, "La": 0.03, "Dy": 0.0}, "lowest_empty_state_shares": {"Si": 0.12, "O": 0.53, "Hf": 0.04, "La": 0.3, "Dy": 0.01}, "threshold_shift_V": -0.49, "largest_force_left_eV_per_angstrom": 0.101, "dopants": {"Dy": {"effective_coordination_number": 4.21, "oxygen_bond_angstrom": 2.18, "share_of_its_oxygens_on_Si": 0.75, "share_of_its_oxygens_on_Hf": 0.12}, "La": {"effective_coordination_number": 5.76, "oxygen_bond_angstrom": 2.472, "share_of_its_oxygens_on_Si": 0.5, "share_of_its_oxygens_on_Hf": 0.54}}, "Si_O_Si_bridges": 41, "oxygens_on_one_Si": 14, "O_O_bonds": 0}, "structure_from_the_learned_potentials": {"cell_angstrom": [10.5, 10.5, 29.0], "elements": "Si O Si O O O O O O Si O O O O Si Si O Si O Si O O O O Si O Si Si O O Si O O Si Si Si O O O Si O Si O O O Si Si Si Si O O O O O O O O O O O Si Si O O Si O O Si O O O O O O O Hf Hf O O Hf O O O Hf O O Hf O Hf O O Hf O Hf O O Hf Hf O O Hf O O Hf O O O O Hf Hf Hf O O O O O Hf O Hf O O O O O O O O Hf Hf O O O Hf Hf Hf O O O O O O Hf Hf O O O O La O O La O O La Dy O La La O O Dy O La O", "tags": "00010100001101010001111001111001111101100101001000011001000111011110001111212111112121212121211111221211212122221112212222211211122122121222122211111111111111111111", "positions_angstrom": [[9.522, 5.212, 6.379], [1.116, 10.161, 7.589], [8.882, 2.516, 6.372], [1.93, 9.478, 11.294], [2.77, 6.05, 5.546], [8.835, 2.38, 13.196], [8.828, 3.955, 5.595], [6.67, 3.954, 8.945], [2.35, 8.626, 5.664], [1.227, 9.735, 5.999], [2.662, 6.946, 11.932], [6.741, 6.016, 11.26], [7.623, 1.512, 6.105], [3.954, 8.137, 10.052], [9.323, 7.994, 6.318], [3.427, 4.353, 9.104], [2.025, 3.406, 5.284], [4.542, 7.228, 8.829], [2.175, 1.933, 7.334], [2.949, 0.267, 11.113], [0.2, 1.272, 9.117], [2.204, 4.074, 10.137], [2.671, 1.707, 11.788], [5.944, 7.46, 8.01], [6.15, 8.318, 6.63], [4.327, 10.202, 11.756], [8.331, 5.827, 11.147], [10.13, 7.896, 9.41], [2.851, 0.57, 9.508], [8.635, 5.38, 7.746], [1.447, 2.0, 5.877], [8.98, 1.154, 10.86], [6.236, 2.096, 10.894], [0.975, 4.516, 15.612], [9.948, 1.893, 12.151], [2.131, 3.295, 11.603], [1.71, 0.561, 5.156], [4.326, 3.076, 9.393], [8.036, 9.828, 13.26], [3.375, 7.465, 6.114], [9.518, 6.581, 5.536], [9.392, 6.384, 14.105], [7.717, 8.217, 6.211], [4.316, 5.712, 9.481], [3.365, 7.484, 7.74], [2.111, 4.739, 6.26], [2.426, 7.977, 10.765], [8.258, 4.146, 8.721], [6.875, 0.624, 7.271], [3.033, 4.495, 7.555], [9.944, 7.774, 7.824], [10.214, 5.148, 14.796], [0.514, 3.059, 11.753], [5.924, 9.937, 6.723], [8.842, 2.826, 7.97], [9.768, 9.435, 9.908], [4.935, 7.755, 5.659], [0.576, 4.932, 6.758], [10.242, 9.147, 5.63], [1.179, 7.577, 9.775], [9.301, 0.427, 9.377], [5.864, 2.622, 9.453], [5.98, 1.523, 8.263], [9.131, 7.111, 10.414], [4.44, 9.574, 13.307], [8.802, 4.538, 10.21], [8.956, 5.799, 12.635], [1.67, 0.915, 8.487], [10.326, 1.927, 6.0], [8.086, 10.448, 8.116], [3.137, 4.04, 12.616], [3.06, 9.964, 14.079], [6.501, 1.106, 18.227], [1.084, 10.251, 16.384], [1.356, 4.76, 23.839], [1.222, 10.39, 18.458], [8.362, 6.205, 22.309], [1.267, 1.217, 20.186], [1.408, 8.928, 19.97], [10.26, 7.623, 19.694], [8.369, 3.617, 19.38], [10.089, 1.351, 18.08], [6.604, 2.369, 21.833], [10.056, 2.568, 19.726], [1.35, 2.316, 23.776], [8.355, 3.101, 16.143], [3.105, 3.612, 23.415], [1.454, 6.389, 20.136], [6.606, 3.619, 23.42], [0.315, 4.009, 17.056], [4.859, 10.011, 23.836], [3.087, 2.52, 19.693], [10.103, 7.612, 21.818], [3.157, 7.882, 19.696], [8.322, 1.098, 20.134], [2.845, 9.126, 17.998], [8.332, 0.074, 18.265], [4.615, 10.404, 17.978], [6.609, 10.339, 22.022], [8.362, 10.017, 23.834], [6.538, 2.543, 19.688], [3.109, 5.083, 22.024], [3.259, 6.494, 18.206], [6.545, 7.637, 19.592], [10.106, 10.338, 22.012], [1.185, 3.731, 19.665], [3.104, 2.362, 21.828], [4.672, 1.344, 16.424], [4.86, 0.954, 22.314], [10.109, 8.866, 23.402], [1.357, 0.95, 22.301], [10.098, 2.366, 21.822], [2.933, 1.097, 18.302], [4.902, 8.028, 13.507], [8.38, 6.836, 20.137], [8.358, 2.324, 23.785], [4.86, 6.202, 22.312], [7.247, 8.934, 18.248], [3.111, 8.864, 23.406], [6.62, 7.617, 21.827], [3.113, 7.61, 21.823], [3.111, 10.335, 22.015], [4.853, 4.763, 23.844], [5.904, 2.636, 14.42], [4.861, 6.441, 20.198], [1.359, 7.569, 23.771], [4.807, 1.261, 20.141], [1.564, 5.238, 18.27], [6.563, 2.194, 16.279], [8.369, 7.573, 23.784], [6.608, 5.09, 22.03], [4.876, 9.119, 16.438], [8.357, 0.958, 22.307], [1.358, 6.197, 22.305], [4.827, 5.097, 18.557], [4.852, 2.32, 23.789], [4.933, 3.771, 20.046], [4.864, 7.57, 23.782], [8.358, 4.767, 23.84], [10.108, 5.084, 22.02], [9.865, 9.287, 18.611], [6.614, 8.867, 23.412], [10.105, 3.613, 23.411], [1.36, 10.011, 23.826], [0.209, 0.674, 12.91], [7.96, 0.424, 16.229], [4.897, 8.968, 19.561], [4.66, 5.948, 12.25], [10.349, 6.416, 18.101], [1.508, 3.123, 14.958], [8.43, 5.103, 17.255], [8.134, 6.696, 15.109], [6.415, 6.307, 18.083], [10.097, 1.628, 15.526], [6.954, 1.335, 12.771], [3.208, 3.903, 18.146], [6.897, 8.848, 15.222], [2.566, 8.428, 15.811], [6.154, 3.66, 17.706], [10.295, 7.714, 13.872], [9.857, 9.253, 12.442], [1.986, 5.676, 16.093], [3.601, 1.916, 14.536], [5.56, 0.045, 13.95]]}, "structure_after_r2SCAN": {"cell_angstrom": [10.5, 10.5, 29.0], "elements": "Si O Si O O O O O O Si O O O O Si Si O Si O Si O O O O Si O Si Si O O Si O O Si Si Si O O O Si O Si O O O Si Si Si Si O O O O O O O O O O O Si Si O O Si O O Si O O O O O O O Hf Hf O O Hf O O O Hf O O Hf O Hf O O Hf O Hf O O Hf Hf O O Hf O O Hf O O O O Hf Hf Hf O O O O O Hf O Hf O O O O O O O O Hf Hf O O O Hf Hf Hf O O O O O O Hf Hf O O O O La O O La O O La Dy O La La O O Dy O La O", "tags": "00010100001101010001111001111001111101100101001000011001000111011110001111212111112121212121211111221211212122221112212222211211122122121222122211111111111111111111", "positions_angstrom": [[9.522, 5.212, 6.379], [1.116, 10.161, 7.589], [8.882, 2.516, 6.372], [1.933, 9.49, 11.246], [2.77, 6.05, 5.546], [8.792, 2.437, 13.07], [8.828, 3.955, 5.595], [6.67, 3.954, 8.945], [2.35, 8.626, 5.664], [1.227, 9.735, 5.999], [2.629, 6.948, 11.914], [6.682, 6.109, 11.093], [7.623, 1.512, 6.105], [3.949, 8.135, 10.044], [9.323, 7.994, 6.318], [3.419, 4.365, 9.093], [2.025, 3.406, 5.284], [4.542, 7.228, 8.829], [2.175, 1.933, 7.334], [2.948, 0.273, 11.055], [0.206, 1.285, 9.104], [2.152, 4.097, 10.058], [2.608, 1.725, 11.678], [5.944, 7.46, 8.01], [6.15, 8.318, 6.63], [4.356, 10.248, 11.651], [8.265, 5.904, 11.052], [10.137, 7.928, 9.395], [2.882, 0.546, 9.449], [8.635, 5.38, 7.746], [1.447, 2.0, 5.877], [8.912, 1.217, 10.754], [6.185, 2.118, 10.867], [0.927, 4.61, 15.361], [9.892, 1.94, 12.02], [2.077, 3.318, 11.512], [1.71, 0.561, 5.156], [4.3, 3.079, 9.36], [8.01, 9.846, 13.133], [3.375, 7.465, 6.114], [9.518, 6.581, 5.536], [9.371, 6.494, 13.983], [7.717, 8.217, 6.211], [4.304, 5.714, 9.464], [3.365, 7.484, 7.74], [2.111, 4.739, 6.26], [2.419, 7.985, 10.75], [8.258, 4.146, 8.721], [6.875, 0.624, 7.271], [3.033, 4.495, 7.555], [9.944, 7.774, 7.824], [10.146, 5.187, 14.554], [0.463, 3.107, 11.649], [5.924, 9.937, 6.723], [8.842, 2.826, 7.97], [9.784, 9.472, 9.876], [4.935, 7.755, 5.659], [0.576, 4.932, 6.758], [10.242, 9.147, 5.63], [1.175, 7.584, 9.758], [9.291, 0.445, 9.332], [5.839, 2.636, 9.429], [5.98, 1.523, 8.263], [9.089, 7.163, 10.336], [4.428, 9.624, 13.209], [8.784, 4.574, 10.202], [8.845, 5.952, 12.542], [1.67, 0.915, 8.487], [10.326, 1.927, 6.0], [8.086, 10.448, 8.116], [3.108, 4.041, 12.511], [2.999, 10.002, 13.873], [6.4, 1.306, 17.934], [0.878, 10.327, 16.109], [1.235, 4.967, 23.486], [1.089, 10.563, 18.166], [8.24, 6.412, 21.956], [1.138, 1.417, 19.848], [1.288, 9.112, 19.658], [10.144, 7.813, 19.353], [8.266, 3.823, 19.083], [9.968, 1.534, 17.766], [6.483, 2.576, 21.48], [9.964, 2.775, 19.397], [1.228, 2.523, 23.423], [8.262, 3.286, 15.897], [2.983, 3.819, 23.062], [1.346, 6.584, 19.795], [6.485, 3.826, 23.066], [0.257, 4.16, 16.814], [4.738, 10.217, 23.482], [2.966, 2.723, 19.348], [9.982, 7.819, 21.465], [3.054, 8.081, 19.365], [8.214, 1.311, 19.806], [2.724, 9.341, 17.716], [8.221, 0.291, 17.972], [4.469, 10.617, 17.683], [6.488, 10.546, 21.669], [8.24, 10.224, 23.48], [6.424, 2.764, 19.36], [2.988, 5.29, 21.67], [3.142, 6.717, 17.844], [6.427, 7.837, 19.225], [9.984, 10.545, 21.658], [1.093, 3.939, 19.372], [2.982, 2.569, 21.474], [4.586, 1.54, 16.163], [4.738, 1.16, 21.96], [9.988, 9.073, 23.048], [1.235, 1.157, 21.947], [9.976, 2.573, 21.468], [2.768, 1.311, 17.954], [4.898, 8.082, 13.394], [8.261, 7.012, 19.751], [8.236, 2.531, 23.432], [4.738, 6.408, 21.959], [7.151, 9.128, 17.874], [2.989, 9.071, 23.052], [6.498, 7.824, 21.474], [2.991, 7.817, 21.47], [2.99, 10.542, 21.662], [4.732, 4.969, 23.49], [5.845, 2.766, 14.136], [4.75, 6.638, 19.839], [1.237, 7.776, 23.418], [4.672, 1.459, 19.775], [1.467, 5.437, 17.975], [6.49, 2.375, 16.004], [8.247, 7.78, 23.43], [6.487, 5.296, 21.676], [4.756, 9.27, 16.213], [8.236, 1.164, 21.954], [1.237, 6.403, 21.952], [4.715, 5.298, 18.212], [4.73, 2.526, 23.436], [4.816, 3.98, 19.712], [4.743, 7.777, 23.428], [8.237, 4.974, 23.487], [9.986, 5.29, 21.666], [9.72, 9.495, 18.363], [6.493, 9.074, 23.058], [9.983, 3.82, 23.058], [1.238, 10.217, 23.473], [0.161, 0.72, 12.756], [7.852, 0.62, 15.936], [4.799, 9.165, 19.242], [4.659, 5.977, 12.232], [10.303, 6.671, 17.713], [1.456, 3.21, 14.732], [8.335, 5.285, 17.008], [8.134, 6.826, 14.993], [6.273, 6.537, 17.694], [10.009, 1.767, 15.279], [6.937, 1.329, 12.678], [3.102, 4.11, 17.816], [6.813, 8.939, 15.19], [2.344, 8.499, 15.585], [6.049, 3.863, 17.398], [10.352, 7.774, 13.787], [9.824, 9.284, 12.354], [1.923, 5.809, 15.762], [3.55, 2.032, 14.26], [5.519, 0.11, 13.863]]}, "notes_on_the_results": {"known_limit": "Where our DFT code holds a lanthanide's 4f shell in the core, it uses pslibrary's PAW files with an added f projector. That projector was set by agreement with VASP, so a repeat in VASP isn't wholly independent. "}, "run_times": ["melt and quench of 2 cells with the learned potential PET-MAD, 64 runs (164 atoms): 2,838 to 6,521 s each on 4 vCPUs (AMD EPYC, Intel Xeon).", "r²SCAN relaxation in our DFT code, 127 runs (164 atoms): 148 to 838 s each on 16 vCPUs (AMD EPYC, Intel Xeon).", "HSE06 single point in our DFT code, 4 runs (164 atoms): 502 to 893 s each on 16 vCPUs (AMD EPYC, Intel Xeon)."]}